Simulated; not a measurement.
{"subject": "BAs with C on 1.56% of the B sites (5.7×10²⁰ cm⁻³)", "series": ["Dopants on 1.56% of the B sites of BAs (5.7×10²⁰ cm⁻³)", "C on B in BAs"], "host": {"name": "BAs", "space_group": "F-43m", "conventional_vectors_ang": {"a": [4.784, 0.0, 0.0], "b": [0.0, 4.784, 0.0], "c": [0.0, 0.0, 4.784]}, "about": "Its lattice was relaxed beforehand in our DFT code, with r²SCAN.", "conduction_edge_at": "0.80 of the way from Γ to X", "valence_edge_at": "Γ"}, "cell": {"about": "One neutral dopant in a periodic cell with the undoped lattice, so the dopants form an ordered array, all of them substitutional, with no pairs, clusters or compensating defects. It doesn't show whether so much can be dissolved, or how much of it would be active in a real sample. In particular, one neutral dopant can't form a negative DX centre by taking another's electron.", "formula": "B63As64C", "nearest_dopants_apart_ang": 13.5, "vectors_ang": [[0.0, 9.569, 9.569], [9.569, 0.0, 9.569], [9.569, 9.569, 0.0]]}, "structure": {"method": "r²SCAN in VASP 6.6.1 (our patched build), on a k-mesh of 3×3×3, through Γ, with our own optimiser. PBEsol first relaxed 6 starts with no symmetry in a cell of 64 atoms: the dopant on its site, with its neighbours moved out or in, with a bond broken in either of two ways, and shaken. r²SCAN then relaxed the lowest few there, each with the symmetry that it nearly had, and the best once more with no symmetry and a bond stretched. The lowest, and up to three others that might be lower at this concentration, were then relaxed in this cell. A form with less symmetry is taken only if it's lower by about 0.03 eV. In r²SCAN, a dopant whose valence differs from the replaced atom's began with a moment, and unless one is given lost it, or was lower without it. A hybrid's own relaxation, which wasn't run, might trap a carrier that this leaves free.", "site": "B site, beside 4 As", "point_group": "-43m", "keeps_the_site's_symmetry": true, "dopant's_move_ang": 0.0, "bonds_ang": ["As 2.069", "As 2.069", "As 2.069", "As 2.069"], "the_replaced_atom's_bonds_ang": ["As 2.072", "As 2.072", "As 2.072", "As 2.072"], "atoms_near_the_dopant_ang": ["C 0.000 0.000 0.000", "As 1.194 -1.194 -1.194", "As -1.194 -1.194 1.194", "As 1.194 1.194 1.194", "As -1.194 1.194 -1.194", "B -2.384 -2.384 -0.011", "B 0.011 -2.384 2.384", "B -2.384 -0.011 -2.384", "B 0.011 2.384 -2.384", "B -2.384 0.011 2.384", "B -2.384 2.384 0.011", "B -0.011 -2.384 -2.384", "B 2.384 0.011 -2.384", "B 2.384 -2.384 0.011", "B 2.384 2.384 -0.011", "B 2.384 -0.011 2.384", "B -0.011 2.384 2.384", "As -1.198 1.198 3.591", "As -3.591 1.198 1.198", "As -1.198 3.591 1.198", "As -1.198 -3.591 -1.198", "As 3.591 1.198 -1.198", "As 1.198 -3.591 1.198", "As 3.591 -1.198 1.198", "As -1.198 -1.198 -3.591", "As 1.198 1.198 -3.591", "As 1.198 -1.198 3.591", "As -3.591 -1.198 -1.198", "As 1.198 3.591 -1.198"]}, "lattice_strain": {"method": "r²SCAN in VASP 6.6.1 (our patched build): the doped cell's stress, less the undoped cell's and corrected for the plane waves' cutoff and the forces left on its atoms, over the host's stiffness. This is the strain that would free the cell, to first order, averaged over the dopant's orientations. It includes the free carriers' own effect. The bands below are at the undoped lattice, and the gap's further change is the undoped host's under this strain, in r²SCAN.", "known_error": "Against measured lattices, for 17 dopants in Si, Ge, diamond, GaAs, GaSb and two oxides, the median error in the strain over the dopants' density was 0.25 Å³, or 9%, with every sign right, which passed our check. In those oxides, Nb's in SrTiO₃ was 1% too large, and Sn's in In₂O₃ 37% too small. It has no layered host.", "mean_linear_strain_percent": -0.055, "linear_strain_over_the_dopants'_density_ang3": -0.96, "gap's_further_change_eV": -0.002}, "bands": {"method": "Each method is a self-consistent run in VASP 6.6.1 (our patched build) on the structure above, with a Gaussian smearing of 0.08 eV and no spin–orbit coupling. Our own script unfolds its orbitals by projecting them on the host's Bloch states. A doped cell's band edge is where most of the weight of the host's edge state has gone, so the dopant's own states may lie in the gap beyond it. Where the dopant splits degenerate states, an edge or valley is the mean of those that fold onto one k-point of the cell. Changes are from the same cell with no dopant, and an edge's own shift is against the mean potential at the cores of the host's atoms beyond the dopant's neighbours. A share on an atom is that of the weight within all the atoms' spheres. Carriers count as free where over half of their orbital (or 35%, if that gives a whole number of them) lies on the host's few states nearest the edge, or nearly all on its nearest dozen, and the edge itself holds some. Two filled orbitals that share one such state evenly count as one. The plane waves reach 430 eV, with the PAW files As_GW, B_GW and C_GW. The undoped host's Fermi surface for that many carriers comes from fine k-meshes of its primitive cell, in the same method, at 0 K, and gives the rigid bands' values. The unfolded band's shift and slope at 2 pairs of k-points then give the values with the dopant, and those with the same carriers in a uniform background in its place. Those points lie away from the array's Bragg planes, on HSE06's surface for the nearest of 0.5, 1, 2 or 3 carriers in the cell. An ordered array also slows an orbital just by mixing in the host's states that it folds nearby, as a random alloy wouldn't. So the slope is divided by that which the same mixture of up to 14 of the nearest would have in the rigid bands. The Fermi level and the edges keep the array's repulsion between those states, except among nearly level ones, whose mean is taken. The optical mass is ne²/ε₀ωp², with ωp unscreened, so a measured plasma edge lies lower by about √ε∞. It has no enhancement by phonons. None of these functionals has the carriers' dynamical screening, which narrows a real doped crystal's gap, and only the hybrid has part of their exchange. The array folds host states near the conduction edge onto each other, and the dopant's self-consistent potential mixes them. The scattering potential is the root-mean-square matrix element between those that first become nearly level, about 0.01 eV from the edge and 0.66 Å⁻¹ apart, times the cell's volume. Where a second band is nearly level at the same wavevector, the mean includes the element with it too, which may be zero by symmetry. In the Born approximation the rate of scattering between them goes as its square. It isn't a mobility, and says nothing of scattering between other states. It's left out where the dopant mixes them strongly with further levels.", "known_error": "The masses missed our check against measured plasma energies: for 10 pairs of host and dopant, HSE06's median error was 32%, and the meta-GGAs' 19 to 34%. In HSE06, Mo in In₂O₃ got no mass, and counts as a miss. P in Ge was within 1%, Sn in In₂O₃ about 10% too light, C in GaAs 45% too heavy, and Nb in SrTiO₃ 65% too light. Two labs' masses for Al in ZnO themselves differ by a factor of 1.8. The rise of the absorption edge, or of the Fermi level over the valence edge, missed our check: for 10 donors in oxides and GaN, HSE06's was always above the measured one, by a median of 0.24 eV, or 82%, and the meta-GGAs' by 0.23 to 0.29 eV. It had the right order in 39 of the 41 pairs of one lab's samples that differ by over 0.05 eV. The gap's narrowing by carriers missed our check: for Si in β-Ga₂O₃ and Zn in GaAs, HSE06 gave only about 12% of that inferred from measurements, and the meta-GGAs about 5%. Which of a dopant's carriers are bound, and its own levels, weren't checked against measurements, and one dopant in a cell can't be a mixture of charge states. Mo on 6.25% of In₂O₃'s In sites has no free electrons here in HSE06, though measured Mo-doped films have 2 to 5×10²⁰ cm⁻³. In our tests on F in ZnO and Al in Si, a cutoff of 620 eV with finer grids moved the meta-GGAs' change of gap, Fermi level and mass by at most 1%. For Al in 54 atoms of Si, a finer k-mesh moved HSE06's by 3%, 1% and under 1%. The array's shape matters. For 147 dopants in two shapes of cell, scaled to one concentration, r²SCAN's change of gap differed by a median of 0.012 eV (28% of it), and for one in ten by over 0.04 eV, or more than its own size. Between two shapes of cell, for 120 donors and acceptors in r²SCAN, the dopant's effect on the Fermi level differed by a median of 0.006 eV (2% of its depth), and for one in ten by over 0.04 eV (9%). Its effect on the mass differed by under 4% of the mass for nine in ten.", "HSE06, a screened hybrid": {"k_mesh": "2×2×2, through Γ", "spin": "It was run without spin.", "outcome": "Each dopant gives 1 free electron to the host's conduction band, or 5.7×10²⁰ cm⁻³.", "undoped_gap_eV": 1.826, "gap_change_eV": -0.062, "conduction_edge": {"shift_eV": -0.094, "weight_kept_percent": 91, "on_the_dopant_percent": 5.1, "split_between": [{"shift_eV": -0.129, "weight_percent": 67}, {"shift_eV": 0.003, "weight_percent": 24}, {"shift_eV": 0.521, "weight_percent": 8}]}, "valence_edge": {"shift_eV": -0.032, "weight_kept_percent": 99, "on_the_dopant_percent": 0.6}, "free_electrons": {"undoped_in_a_uniform_background": {"gap_change_eV": -0.019, "fermi_level_above_the_conduction_edge_eV": 0.206, "optical_mass_in_electron_masses": 0.32, "unscreened_plasma_energy_eV": 1.57}, "undoped_with_rigid_bands": {"fermi_level_above_the_conduction_edge_eV": 0.205, "optical_mass_in_electron_masses": 0.322, "unscreened_plasma_energy_eV": 1.56, "states_at_the_fermi_level_per_eV_cm3": 4.5e+21}}, "scattering_potential_for_electrons_eV_ang3": 90.0, "notes": ["We couldn't follow the unfolded band at the sampled k-points, where the dopant mixes strongly with it or another band crosses it, so it's given no Fermi level or mass."]}, "r²SCAN, a meta-GGA": {"k_mesh": "3×3×3, through Γ", "spin": "It was started with a moment, and lost it.", "outcome": "The dopant mixes so strongly with the host's conduction band that its electrons are neither clearly free nor clearly bound, so they are given no number, Fermi level or mass.", "undoped_gap_eV": 1.368, "gap_change_eV": -0.045, "conduction_edge": {"shift_eV": -0.077, "weight_kept_percent": 92, "on_the_dopant_percent": 5.0, "split_between": [{"shift_eV": -0.105, "weight_percent": 69}, {"shift_eV": 0.004, "weight_percent": 23}, {"shift_eV": 0.512, "weight_percent": 7}]}, "valence_edge": {"shift_eV": -0.033, "weight_kept_percent": 99, "on_the_dopant_percent": 0.7}, "scattering_potential_for_electrons_eV_ang3": 71.0}, "TASK, a meta-GGA made for band gaps": {"k_mesh": "3×3×3, through Γ", "spin": "It was started with a moment, and lost it.", "outcome": "The dopant mixes so strongly with the host's conduction band that its electrons are neither clearly free nor clearly bound, so they are given no number, Fermi level or mass.", "undoped_gap_eV": 1.579, "gap_change_eV": -0.058, "conduction_edge": {"shift_eV": -0.093, "weight_kept_percent": 90, "on_the_dopant_percent": 5.3, "split_between": [{"shift_eV": -0.134, "weight_percent": 60}, {"shift_eV": -0.009, "weight_percent": 30}, {"shift_eV": 0.501, "weight_percent": 9}]}, "valence_edge": {"shift_eV": -0.035, "weight_kept_percent": 99, "on_the_dopant_percent": 0.7}, "scattering_potential_for_electrons_eV_ang3": 89.0}, "LAK, a meta-GGA made for gaps and bonding": {"k_mesh": "3×3×3, through Γ", "spin": "It was started with a moment, and lost it.", "outcome": "The dopant mixes so strongly with the host's conduction band that its electrons are neither clearly free nor clearly bound, so they are given no number, Fermi level or mass.", "undoped_gap_eV": 1.719, "gap_change_eV": -0.051, "conduction_edge": {"shift_eV": -0.084, "weight_kept_percent": 90, "on_the_dopant_percent": 5.2, "split_between": [{"shift_eV": -0.121, "weight_percent": 61}, {"shift_eV": -0.004, "weight_percent": 29}, {"shift_eV": 0.483, "weight_percent": 9}]}, "valence_edge": {"shift_eV": -0.032, "weight_kept_percent": 99, "on_the_dopant_percent": 0.6}, "scattering_potential_for_electrons_eV_ang3": 83.0}, "agreement": "At the undoped lattice the gap narrows in HSE06, r²SCAN, TASK and LAK."}, "run_times": ["PBEsol relaxation of a doped cell in VASP, 6 runs (64 atoms): 202 to 321 s each on 8 vCPUs (AMD EPYC).", "r²SCAN relaxation of a doped cell in VASP (64 atoms): 238 s on 16 vCPUs (AMD EPYC).", "r²SCAN relaxation of a doped cell in VASP, 3 runs (64 to 128 atoms): 542 to 689 s each on 32 vCPUs (AMD EPYC, Intel Xeon).", "r²SCAN bands of the doped cell in VASP, 2 runs (128 atoms): 968 to 1,540 s each on 32 vCPUs (AMD EPYC).", "r²SCAN bands of the undoped cell in VASP (128 atoms): 607 s on 32 vCPUs (AMD EPYC).", "r²SCAN bands of the undoped cell with carriers in a uniform background in VASP (128 atoms): 595 s on 32 vCPUs (Intel Xeon).", "TASK bands of the doped cell in VASP (128 atoms): 1,113 s on 32 vCPUs (Intel Xeon).", "TASK bands of the undoped cell in VASP (128 atoms): 915 s on 32 vCPUs (Intel Xeon).", "TASK bands of the undoped cell with carriers in a uniform background in VASP (128 atoms): 7,291 s on 32 vCPUs (AMD EPYC).", "LAK bands of the doped cell in VASP (128 atoms): 1,469 s on 32 vCPUs (AMD EPYC).", "LAK bands of the undoped cell in VASP (128 atoms): 816 s on 32 vCPUs (AMD EPYC).", "LAK bands of the undoped cell with carriers in a uniform background in VASP (128 atoms): 730 s on 32 vCPUs (AMD EPYC).", "HSE06 bands of the doped cell in VASP (128 atoms): 7,281 s on 32 vCPUs (Intel Xeon).", "HSE06 bands of the undoped cell in VASP (128 atoms): 9,237 s on 32 vCPUs (AMD EPYC).", "HSE06 bands of the undoped cell with carriers in a uniform background in VASP (128 atoms): 7,546 s on 32 vCPUs (AMD EPYC).", "r²SCAN stress of the doped cell in VASP (128 atoms): 1,853 s on 32 vCPUs (AMD EPYC).", "r²SCAN stress of the undoped cell in VASP (128 atoms): 682 s on 32 vCPUs (AMD EPYC)."]}